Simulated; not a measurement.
{"material": "amorphous Al₂₉Ti₂₇Zr₂₅La₁₉ oxide", "nominal_atomic_percent": {"Al": 10.51, "La": 6.88, "O": 63.77, "Ti": 9.78, "Zr": 9.06}, "how_its_cells_were_made": "The learned potential PET-MAD-S 1.6 cooled 6 melts of about 100 atoms (starting temperature 3800 to 4400 K) at 83 to 96 K/ps, with its pressure corrected to DFT's, to 45% of their starting temperature, and then to 300 K in a few ps. VASP, in r²SCAN+rVV10 without spin, then relaxed each glass's atoms and volume at 0 K. Springs kept the hot anions from pairing. So fast a quench leaves more disorder than a real glass has, and the composition may really crystallise or unmix.", "cell": "Number 2 of 6. One cell's values scatter about the glass's.", "atoms_in_the_cell": {"Al": 11, "La": 7, "O": 65, "Ti": 10, "Zr": 9}, "structure": {"method": "A learned potential's quench, last relaxed in r²SCAN+rVV10 by our DFT code.", "cubic_cell_side_angstrom": 10.763, "positions_angstrom": {"Al": [[0.13, 7.85, 6.65], [8.34, 1.07, 2.97], [2.64, 5.03, 7.27], [8.37, 3.67, 1.72], [10.61, 4.92, 2.84], [1.68, 7.6, 3.0], [9.32, 1.03, 10.71], [9.82, 4.81, 9.95], [4.26, 7.29, 2.97], [7.36, 2.36, 8.7], [2.67, 7.37, 5.89]], "La": [[6.43, 5.82, 0.31], [1.96, 5.99, 0.15], [2.23, 10.69, 1.5], [1.24, 2.48, 8.7], [9.83, 10.75, 7.51], [4.0, 3.48, 2.35], [9.64, 8.07, 0.87]], "O": [[6.48, 9.46, 5.29], [2.95, 7.1, 4.18], [0.26, 1.15, 0.36], [7.03, 10.65, 2.79], [7.31, 7.69, 1.61], [3.46, 8.67, 6.87], [1.33, 8.62, 5.54], [8.38, 4.46, 0.12], [4.63, 0.36, 7.04], [3.44, 10.44, 4.37], [2.98, 7.59, 1.76], [3.52, 1.92, 8.82], [9.54, 6.76, 6.35], [3.84, 6.24, 6.71], [10.08, 3.32, 2.03], [5.21, 8.77, 3.11], [5.67, 4.2, 5.21], [6.62, 6.78, 7.07], [8.12, 1.64, 1.22], [8.25, 4.58, 5.65], [9.0, 1.9, 9.2], [1.46, 3.85, 6.7], [5.09, 5.94, 8.95], [0.32, 6.63, 2.51], [1.49, 10.74, 8.1], [7.71, 7.67, 9.87], [5.39, 8.98, 8.76], [2.53, 4.62, 9.0], [5.74, 1.18, 4.97], [9.82, 4.5, 8.24], [8.81, 10.14, 10.25], [8.03, 2.57, 3.81], [2.7, 2.52, 0.47], [3.14, 10.2, 10.14], [5.38, 1.91, 10.66], [0.66, 0.37, 5.36], [3.21, 3.24, 4.52], [2.86, 7.61, 9.22], [1.62, 1.86, 2.88], [1.32, 6.37, 6.71], [6.59, 3.86, 2.06], [6.37, 3.81, 9.15], [10.45, 6.36, 10.44], [0.95, 9.02, 0.1], [4.28, 3.87, 7.38], [9.9, 0.5, 3.31], [0.2, 8.59, 8.23], [6.97, 2.84, 7.02], [4.68, 0.84, 2.28], [1.0, 9.22, 2.96], [9.02, 8.83, 3.31], [6.06, 10.17, 0.1], [0.26, 4.31, 4.45], [7.74, 9.4, 7.58], [10.05, 2.57, 6.18], [2.55, 1.67, 6.27], [7.2, 7.07, 4.32], [8.11, 0.79, 6.05], [1.64, 4.46, 2.05], [5.26, 5.9, 2.8], [0.43, 3.81, 10.45], [4.23, 4.83, 0.46], [9.67, 9.15, 5.83], [6.68, 0.7, 8.55], [8.74, 5.18, 2.8]], "Ti": [[1.0, 2.85, 1.25], [10.51, 9.83, 4.2], [1.7, 9.14, 9.28], [6.51, 0.03, 6.56], [7.23, 8.55, 3.11], [4.41, 7.51, 8.2], [6.17, 0.82, 1.12], [7.25, 9.28, 9.44], [5.13, 10.54, 3.83], [8.32, 2.68, 5.63]], "Zr": [[2.49, 10.39, 6.22], [7.85, 7.91, 6.07], [1.25, 2.47, 4.83], [6.1, 4.86, 7.18], [10.33, 4.86, 6.38], [6.94, 5.06, 3.81], [4.41, 2.45, 5.91], [4.67, 0.32, 9.2], [4.29, 3.63, 9.6]]}}, "density": {"method": "The volume that VASP's r²SCAN+rVV10 gave after the learned potential's quench.", "known_error": "It was 4% from the measured density (root mean square) in 45 oxide glasses and dense films.", "g_per_cm3": 4.81}, "thermal_conductivity": {"method": "Calculated by the harmonic theory of Allen and Feldman, in r²SCAN+rVV10 without spin, by our plane-wave PAW DFT code. That relaxed the cell's atoms again at its volume, to 0.003 eV/Å, and found its force constants by perturbation theory, at 500 eV and Γ. They were interpolated to 4×4×4 wavevectors, with the long-ranged forces of the Born charges. A mode's diffusivity sums its couplings to the others by the heat flux, and we gave that sum's delta function a Gaussian's standard deviation of 1.2 meV, which is four spacings of the lower half of the modes. The modes have Bose–Einstein statistics, and the structure is frozen at every temperature. Anharmonicity, the long free paths of sound waves, any electrons' heat and a film's interfaces are left out.", "known_error": "It usually reads low, and it failed its check on films. For about 55 bulk oxide glasses at room temperature, it gave a median 0.8 of the measured value, and 0.65 to 1.1 for eight in ten. About a quarter of those were measured as diffusivities, which we multiplied by our own heat capacities. For 19 oxide and nitride films the median was 0.8 too, but that range was 0.5 to 1.6, and it predicted the changes between one laboratory's films no better than assuming none. In–Zn and In–Ga–Zn oxides read 0.45 to 0.75, and no oxide of Hf or Zr could be checked. Other temperatures are nearly unchecked, and the cold values can be much lower still, as Si₃N₄'s was at 100 K.", "at_300_k_w_per_m_k": 0.982, "along_x_y_and_z_at_300_k_w_per_m_k": [1.03, 0.945, 0.972], "by_temperature_w_per_m_k": {"100 K": 0.439, "150 K": 0.642, "200 K": 0.793, "250 K": 0.903, "300 K": 0.982, "400 K": 1.08, "500 K": 1.14, "600 K": 1.17}}, "dielectric_response": {"method": "Perturbation theory in r²SCAN+rVV10 by our DFT code, on a shifted 2×2×2 mesh, with the ions' part from the harmonic modes at Γ. One soft mode can dominate that part in a cell.", "known_error": "These weren't themselves checked against measurements. In 356 oxide cells both constants were a median 2% above those of a method in VASP, whose static constant erred by about 25% against measured oxides. That one was 1.6 to 1.8 times too high for five of nine films with much La or Zr, and only 0.4 to 0.6 of the four highest measured constants, those of Nb₂O₅, SrTa₂O₆, LaLuO₃ and a bismuth borate.", "electronic_dielectric_constant": 4.3, "static_dielectric_constant": 20.9, "mean_born_charges_e": {"Al": 2.95, "La": 4.26, "O": -2.38, "Ti": 4.65, "Zr": 5.09}}, "run_times": ["r²SCAN+rVV10 relaxation, perturbation theory with a field and Allen–Feldman sums in our DFT code (102 atoms): 528 s on 16 vCPUs (AMD EPYC)."]}